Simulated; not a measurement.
{"formula": "RbYS2", "space_group": "R-3m", "property": "point defect", "of": {"defect": "P on S's site"}, "method": {"name": "r²SCAN+rVV10 supercell at one k-point, searched from several starting structures in PBEsol, corrected for its size, and set against HSE06's band edges", "program": "VASP 6.6.1, with our DFT code for the band edges and the permittivity, and pydefect 0.10.1 for the correction", "known_error": "Twenty-four acceptors' levels were 0.26 eV from measured ones on average, and mostly too deep; formation energies were 0.5 eV off for Schottky and Frenkel pairs, nearly all in halides, and a like calculation of neutral oxygen vacancies was 0.8 eV off."}, "notes": ["Charges from +3 to −1 were calculated, in a supercell of 48 atoms whose images lie 11.4 Å apart. There, at one mean-value k-point, away from Γ, VASP relaxed 18 defect structures with PBEsol, and then, with r²SCAN+rVV10, the best at each charge that the defect held. A relaxation stops, often at its first step in the second functional, once it is predicted to gain under 4 meV more in the first or 8 meV in the second, and that gain is counted. One that runs out of steps may have up to 50 meV left. The size correction (after Kumagai and Oba) uses a static permittivity of 7.2 to 12.4 by axis.", "The remaining notes are on the crystal's structure and ground state.", "The gap in r²SCAN+rVV10 is typically 20 to 30% too narrow, by our tests."], "caution": "Some of these results are doubtful; see the notes after them.", "values": {"host_band_gap_eV": 3.27, "stable_charges": [3, 2, 1, 0, -1], "transition_levels": [{"charges": "+3/+2", "above_valence_band_eV": 0.42, "below_conduction_band_eV": 2.85}, {"charges": "+2/+1", "above_valence_band_eV": 0.63, "below_conduction_band_eV": 2.63}, {"charges": "+1/0", "above_valence_band_eV": 0.79, "below_conduction_band_eV": 2.48}, {"charges": "0/-1", "above_valence_band_eV": 1.35, "below_conduction_band_eV": 1.91}], "formation_energy_with_fermi_level_at_valence_band_top_eV": {"+3": -0.22, "+2": 0.2, "+1": 0.83, "0": 1.62, "-1": 2.98}, "formation_energy_with_fermi_level_in_mid_gap_eV": 1.35, "growth_for_these_energies": {"favours_the_defect": "most", "chemical_potentials_from_elements_at_0_K_eV": {"P": -0.53, "S": -2.43}, "in_equilibrium_with": ["solid Rb₂S from the Materials Project", "solid Rb₂P₃ from the Materials Project", "solid YP from the Materials Project"]}, "unpaired_electrons": {"+3": 0, "+2": 1, "+1": null, "0": 1, "-1": 0}, "capture_of_a_carrier": {"charge_before": 0, "captures": "electron", "zero_phonon_line_eV": 1.91, "relaxation_energy_eV": 0.56, "mean_phonon_energy_meV": 26, "huang_rhys_factor": 21.2, "classical_barrier_to_nonradiative_capture_eV": 0.81, "emission_peak_if_radiative_eV": 1.35, "emission_width_at_300_K_eV": 0.42}}, "structure": {"cell": {"a": 4.046, "c": 22.828}, "sites": [["Rb", "3a", 0, 0, 0], ["Y", "3b", 0, 0, 0.5], ["S", "6c", 0, 0, 0.2313]], "relaxed_in": "r²SCAN+rVV10", "starting_structure": "a measured one from the Crystallography Open Database"}, "ground_state": {"method": "r²SCAN+rVV10", "program": "our DFT code", "energy_above_hull_meV_per_atom": 0, "magnetic_order": "none"}, "notes_on_the_results": {"notes": ["Aligned by the mean electrostatic potential, HSE06's valence-band top lies 0.37 eV below r²SCAN+rVV10's, and its conduction-band bottom 0.24 eV above r²SCAN+rVV10's, whose gap is 2.66 eV with the supercell's settings. Unless it is said below, a deep level stays put while those edges move, so its depth changes by that edge's shift.", "At a charge of −1, it has 3 Y at 2.72 Å and 3 Rb at 3.28 Å, where S had 3 Y at 2.76 Å and 3 Rb at 3.30 Å. At a charge of 0, with one unpaired electron and 58% of the atoms' spin on one P, it has 3 Y at 2.81 Å and 3 Rb at 3.35 Å, where S had 3 Y at 2.76 Å and 3 Rb at 3.30 Å. At a charge of +1, it has 1 S at 2.27 Å, 3 Y at 2.73 to 2.94 Å and 1 Rb at 3.40 Å, where S had 3 Y at 2.76 Å and 3 Rb at 3.30 Å (of which 2 Rb are now 3.75 Å away), and lies 0.6 Å off the site, and one S atom has moved 0.8 Å towards the defect's site. At a charge of +2, with one unpaired electron and 55% of the atoms' spin on one P, it has 1 S at 2.16 Å, 2 Y at 2.72 Å and 1 Rb at 3.49 Å, where S had 3 Y at 2.76 Å and 3 Rb at 3.30 Å (of which 2 Rb are now 4.02 Å away and 1 Y is now 3.18 Å away), and lies 0.9 Å off the site, and one S atom has moved 0.7 Å towards the defect's site. At a charge of +3, it has 2 S at 2.18 Å and 3 Y at 2.59 to 2.94 Å, where S had 3 Y at 2.76 Å and 3 Rb at 3.30 Å (of which 3 Rb are now 4.26 to 4.69 Å away), and lies 1.4 Å off the site, and one Y atom has moved 0.8 Å away from the defect's site.", "At a charge of 0 the defect can capture an electron from the conduction-band bottom, which frees 1.91 eV. The atoms then move, by 2.4 amu^½ Å in mass-weighted distance, and give 0.56 eV to phonons, so the emission peaks at 1.35 eV. Of that relaxation, 0.21 eV is the correction for the cell's size, mostly for the ions' polarisation beyond it. The motion and its forces are only those within the cell. By the forces that set off that motion, the phonons' mean energy is 26 meV, and so the Huang–Rhys factor is 21. That makes the band 0.29 eV wide at half its height in the cold, and 0.42 eV at 300 K. The two states' parabolas cross 0.81 eV up, which is the classical barrier to capture without light. Any error in HSE06's gap passes into these energies. Stiff modes rule the phonons' mean energy, so the Huang–Rhys factor is a lower bound. In our tests in GaN, this method's emission peaks were 0.15 to 0.9 eV too low.", "The spin isn't settled, since with two unpaired electrons the charge of +1 lies only about 0.13 eV higher than with none.", "With the Fermi level less than 0.07 eV above the valence-band top, or less than 0.29 eV below the conduction-band bottom, its energy is below zero, so it would form until it had pushed the Fermi level back.", "The size correction reaches 1.5 eV, so the energy at a charge of +3 is less sure. The charges +2 and +1 are stable by 0.11 eV at most, which is within this method's error, so they may not all be stable. Each charge's spin was chosen at a k-point that splits degenerate levels, and in PBEsol unless another came close there, so a higher one may be the true one. Only the nearest neighbours are listed, so longer bonds may be left out. HSE06 often makes so wide a gap too narrow, by a few tenths of an eV or, in the widest, by over 2 eV, so levels may lie further from one edge or both than is given, and one just inside the true gap may be missed. The edges' error also passes into the formation energies of charged states, and of those with a shallow or localised carrier."]}, "run_times": {"this_property": ["Our DFT code, r²SCAN single point, 2 runs (4 atoms): 4 s (100 k-points) and 6 s (392 k-points) on 4 vCPUs (AMD EPYC).", "Our DFT code, r²SCAN single point with band energies, 2 runs (4 atoms, 100 k-points): 4 s (bands at 8 k-points) and 6 s (bands at 68 k-points) on 4 vCPUs (AMD EPYC).", "Our DFT code, HSE06 single point (4 atoms, 100 k-points): 10 s on 16 vCPUs (AMD EPYC).", "Our DFT code, r²SCAN single point with band energies (4 atoms, 196 k-points, bands at 4 k-points): 5 s on 4 vCPUs (AMD EPYC).", "Our DFT code, r²SCAN DFPT Γ-point phonons, permittivity and Born charges with their ground state (4 atoms, 100 k-points, further k-points of its own for the field's response): 23 s on 4 vCPUs (AMD EPYC).", "pydefect, finite-size charge corrections, 22 runs: 2 to 3 s each on 4 vCPUs (AMD EPYC), summing to 45 s.", "Its runs, timed or not, include those on the perfect crystal, and any on an element, but not those behind its hull of competing phases."]}}